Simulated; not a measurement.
{"formula": "VO(OH)2", "space_group": "C2/c", "property": "lattice thermal conductivity", "of": {"temperature_K": 600}, "method": {"name": "the phonons' Boltzmann equation with three-phonon, four-phonon and isotope scattering but none by spins, and wave-like tunnelling between branches, on forces from r²SCAN+U+rVV10", "program": "The DFT code, phono3py 4.13 and FourPhonon 1.3, with our own scripts for the force constants", "known_error": "In our test of r²SCAN+rVV10 near 300 K on 14 crystals of layers or chains, and none of molecules, it was typically a factor of 1.4 from the measured value, and mostly too high. None of those was a metal or a magnet, or held hydrogen."}, "notes": ["The crystal is taken as perfectly ordered, and any mixing of its elements on one kind of site, as in a solid solution, would usually lower the conductivity, and greatly if their masses differ widely.", "The conductivity is a mean over directions, for the perfect lattice as it is at 0 K, whether or not that survives to this temperature.", "The force constants were fitted to the forces in 118 randomly displaced supercells, with Born charges found by perturbation theory with PBEsol+U, on the crystal as relaxed in that, with a U of 2.4 eV on V.", "Across weak bonds the value is the least sure: in three layered crystals, other random supercells moved it by 11 to 24%, and the ratio of the best direction to the worst by up to 37%.", "The forces are those of the ferromagnetic state that was calculated, at 0 K. Heat that the spins carry is left out, and so is their scattering of phonons. That scattering would lower the lattice's part, above all where the spins are disordered. In our test at 300 K, MnF₂, MnO and MnTe, and NiO and Fe₂O₃ with a U, came out at 0.7 to 1.4 times their measured conductivities, but Cr₂O₃ at 3.4 times.", "The strongest bonds set the cubic forces' share, which says little of a loosely held atom.", "The carriers' medians are weighted by the heat that each mode carries, and that of the free path needn't be the product of the other two. These medians follow whichever modes still carry the heat, so more scattering can raise them.", "The carriers' speed along a direction is only its part that way, and the figures that name no direction are of the mean.", "Branches are counted from the lowest at each wavevector.", "The phonons' mesh has 770 wavevectors, and a listed mode's share of the heat is that of all its equivalent wavevectors together. The modes nearest Γ also stand for the longer waves that the mesh misses, so their shares, and those of the lowest frequencies, depend on the mesh. The four-phonon rates are sampled at random, so the lifetime and share of a mode that is scattered mostly that way can be far off.", "Tunnelling between branches is in the conductivity, and is left out of the shares of the heat and of the medians.", "Hydrogen's zero-point motion is large, and its effect on the force constants is left out. In our test, r²SCAN gave LiH 1.5 times its measured conductivity, and NaH 3 times a pressed pellet's.", "An element's sites are numbered in the order in which the structure lists them.", "The heat capacity and the diffusivity too are the vibrations' alone.", "Wavevectors q are in the reciprocal axes of the conventional cell.", "The remaining notes are on the crystal's structure and ground state.", "r²SCAN+U+rVV10 can choose the wrong magnetic order, or give one to a crystal that really has none.", "A U can give moments to a compound with one d electron that really has none, as it does the metal SrVO₃, and VO₂, whose ions really pair."], "caution": "The crystal's structure or ground state is in some doubt; see the notes after the results.", "values": {"conductivity_W_per_m_K": 8.5, "conductivity_by_axis_W_per_m_K": {"a": 7.0, "b": 9.1, "c": 12}, "principal_conductivities_W_per_m_K": [4.4, 9.1, 12], "isotopically_pure_conductivity_W_per_m_K": 8.5, "conductivity_in_100_nm_grains_W_per_m_K": 6.8, "conductivity_by_axis_within_one_100_nm_grain_W_per_m_K": {"a": 5.2, "b": 8.1, "c": 9.1}, "frequency_below_which_heat_is_carried_in_100_nm_grains_cm-1": {"50%": 131, "90%": 496}, "percent_of_heat_by_the_lowest_three_branches_in_100_nm_grains": 58, "lattice_thermal_diffusivity_mm2_per_s": 2.3, "isochoric_heat_capacity_MJ_per_m3_K": 3.72, "heat_carriers": {"median_free_path_nm": 11, "median_speed_km_per_s": 3.7, "median_lifetime_ps": 2.9, "percent_of_heat_capacity_that_carries_half_the_heat": 2.2}, "heat_carriers_along_the_best_direction": {"median_speed_km_per_s": 3.5, "median_lifetime_ps": 3.9, "percent_of_heat_capacity_that_carries_half_the_heat": 0.82}, "heat_carriers_along_the_worst_direction": {"median_speed_km_per_s": 2.4, "median_lifetime_ps": 4.5, "percent_of_heat_capacity_that_carries_half_the_heat": 0.35}, "frequency_below_which_heat_is_carried_cm-1": {"50%": 115, "90%": 400}, "percent_of_heat_by_frequency_cm-1": {"0 to 100": 44, "100 to 200": 32, "200 to 300": 10, "300 to 400": 4, "400 to 500": 2, "500 to 600": 2, "600 to 700": 0, "700 to 800": 0, "800 to 900": 2, "over 900": 5}, "percent_of_heat_by_branch": {"1": 25, "2": 21, "3": 19, "4": 8, "5": 6, "6": 3, "7 to 36": 18}, "modes_that_carry_the_most_heat": [{"branch": 3, "at": "q = (1/5, 0, −1/7)", "equivalent_wavevectors": 2, "frequency_cm-1": 62, "speed_km_per_s": 7.5, "lifetime_ps": 24, "percent_of_heat": 3.4}, {"branch": 3, "at": "q = (0, 0, 1/7)", "equivalent_wavevectors": 2, "frequency_cm-1": 65, "speed_km_per_s": 7.2, "lifetime_ps": 22, "percent_of_heat": 2.9}, {"branch": 1, "at": "q = (1/5, 0, 0)", "equivalent_wavevectors": 2, "frequency_cm-1": 21, "speed_km_per_s": 2.7, "lifetime_ps": 100, "percent_of_heat": 1.8}, {"branch": 1, "at": "q = (1/5, 0, −1/7)", "equivalent_wavevectors": 2, "frequency_cm-1": 27, "speed_km_per_s": 3.7, "lifetime_ps": 43, "percent_of_heat": 1.5}, {"branch": 2, "at": "q = (1/5, 0, −1/7)", "equivalent_wavevectors": 2, "frequency_cm-1": 35, "speed_km_per_s": 4.2, "lifetime_ps": 31, "percent_of_heat": 1.4}, {"branch": 1, "at": "q = (0, 1/11, 0)", "equivalent_wavevectors": 2, "frequency_cm-1": 33, "speed_km_per_s": 4.1, "lifetime_ps": 33, "percent_of_heat": 1.4}, {"branch": 2, "at": "q = (1/5, 1/11, 0)", "equivalent_wavevectors": 4, "frequency_cm-1": 39, "speed_km_per_s": 3.7, "lifetime_ps": 23, "percent_of_heat": 1.3}, {"branch": 3, "at": "q = (1/5, 1/11, −1/7)", "equivalent_wavevectors": 4, "frequency_cm-1": 82, "speed_km_per_s": 7.1, "lifetime_ps": 5.3, "percent_of_heat": 1.2}], "heat_capacity_weighted_anharmonic_linewidth_percent_of_frequency": 3.3, "that_linewidth_without_four_phonon_scattering_percent": 1.9, "cubic_forces_at_classical_thermal_displacements_percent_of_harmonic": 25, "four_phonon_percent_of_heat_carrying_phonons_scattering": 18, "tunnelling_percent_of_conductivity": 7}, "structure": {"cell": {"a": 10.465, "b": 3.845, "c": 6.004, "beta": 124.03}, "sites": [["V", "4e", 0, 0.0841, 0.25], ["O", "4e", 0, 0.5071, 0.25], ["O", "8f", 0.1484, 0.002, 0.1455], ["H", "8f", 0.2251, 0.1898, 0.7387]], "relaxed_in": "r²SCAN+U+rVV10 (U = 1 eV on V)", "starting_structure": "a calculated one from the Materials Project"}, "ground_state": {"method": "r²SCAN+U+rVV10", "program": "dft", "energy_above_hull_meV_per_atom": 0, "magnetic_order": "ferromagnetic", "kind_of_order_is_decided_in_this_method": false}, "notes_on_the_results": {"notes": ["The direction of the lowest principal value lies 2° from the normal to b and c.", "The conductivity would be 28% higher without four-phonon scattering, and 1% lower in the relaxation-time approximation.", "Our own correction for the longest sound waves, which phono3py's mesh samples poorly, gives 9% of the conductivity.", "The grains' walls are taken to scatter every phonon. The conductivity in grains includes 0.58 W/(m K) of tunnelling, which was calculated again with the walls' scattering added to the modes' widths. The values by axis within one grain include tunnelling.", "Tunnelling isn't calculated again for the mean values without four-phonon scattering and with one isotope of each element, but is held at 0.57 W/(m K).", "By the fitted force constants, the lowest optical mode at Γ is 118 cm⁻¹, with 67% of its kinetic energy on O (48% on O1 and 18% on O2) and 31% on V; and the lowest mode of the waves that double the cell, at the zone-boundary point q = (1, 0, 0), is 68 cm⁻¹, moving the atoms mostly along c, with 53% of its kinetic energy on V and 46% on O (29% on O2 and 17% on O1). A mode can be low because its atoms are heavy, so these shares needn't show which atom is held most loosely.", "A separate calculation of its harmonic spectrum, by frozen waves, found no imaginary mode at its own wavevectors.", "The remaining notes are on the crystal's structure and ground state.", "The magnetic order is undecided, since the lowest states are too close to rank with confidence.", "The gap depends on the order: in r²SCAN+U+rVV10 and on the same k-points, another state, with opposed spins and no net moment, has a gap that is 0.28 eV wider."]}, "run_times": {"this_property": ["Drawing of randomly displaced supercells: 2 s on 4 vCPUs (AMD EPYC).", "r²SCAN+U+rVV10 single point, 122 runs (spin-polarised): from 10 s (36 atoms, 18 k-points) to 49 s (60 atoms, 32 k-points) on 16 vCPUs (AMD EPYC), summing to 39 min.", "PBEsol+U single point, 4 runs (12 atoms, spin-polarised): from 5 s (45 k-points, light settings) to 9 s (96 k-points) on 4 vCPUs (AMD EPYC), summing to 30 s.", "PBEsol+U search for the lowest filling of the orbitals, 2 runs (12 atoms, 36 k-points, spin-polarised, light settings): 4 s each on 4 vCPUs (AMD EPYC).", "PBEsol+U relaxation (12 atoms, 96 k-points, spin-polarised, 9 steps): 18 s on 4 vCPUs (AMD EPYC).", "PBEsol+U relaxation (12 atoms, 360 k-points, spin-polarised, 2 steps): 10 s on 16 vCPUs (AMD EPYC).", "PBEsol+U single point with band energies (12 atoms, 360 k-points, bands at 165 k-points, spin-polarised): 14 s on 16 vCPUs (AMD EPYC).", "PBEsol+U single point with band energies (12 atoms, 360 k-points, bands at 12 k-points, spin-polarised): 15 s on 4 vCPUs (AMD EPYC).", "PBEsol+U DFPT permittivity and Born charges with their ground state (12 atoms, 180 k-points, further k-points of its own for the field's response, spin-polarised): 35 s on 16 vCPUs (AMD EPYC).", "phono3py and FourPhonon, phonon Boltzmann transport with three-phonon scattering and randomly sampled four-phonon processes, after a fit of force constants to given forces (12 atoms, 770 three-phonon q-points): 7.2 min on 16 vCPUs (AMD EPYC).", "Together these used 13 vCPU-hours."]}}